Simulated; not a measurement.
{"material": "A free film of monoclinic (P2₁/c) HfO2 with (-111) faces, 6 layers of cations thick, at its crystal's own lattice, bare, doped with 1 × (1 Ta for Hf and 1 N for O) in the cell", "series": ["A free film of monoclinic (P2₁/c) HfO2 with (-111) faces, 6 layers of cations thick, at its crystal's own lattice, bare, doped with 1 × (a dopant's neutral group) in the cell. What changes is the dopant.", "A free film of a compound in the phase monoclinic (P2₁/c) with (-111) faces, 6 layers of cations thick, at its crystal's own lattice, bare, doped with 1 × (1 Ta for the host's cation and 1 N for O) in the cell. What changes is the compound.", "A free film of HfO2, 6 layers of cations thick, with 4 in each, at its crystal's own lattice, doped with 1 × (1 Ta for Hf and 1 N for O) in the cell. What changes is the phase and its face."], "method": "Plane-wave PAW DFT in VASP 6.6.1, with static nuclei and a 600 eV cutoff, on a neutral periodic film of Hf23TaO47N with 14 Å of vacuum and a dipole correction. It was cut from the crystal's r²SCAN+rVV10 structure (indexed on a cell of 5.087, 5.183 and 5.249 Å at 90.0°, 99.3° and 90.0°), with a face of 6.693 × 7.262 Å at 63.7°. Energies are on a 1×2 k-mesh that is shifted off Γ. Levels are on a 2×2 one with Γ, which can miss a band's edge, and so are HSE06's energies, as differences from r²SCAN+rVV10's. One-shot HSE06 is HSE06's energy and levels on r²SCAN+rVV10's orbitals, without self-consistency. There is no vibrational energy, substrate or electrode. The cell has 24 cation sites, 4 in each layer, so the dopants aren't dilute. At each depth the learned potential PET-MAD, with an electrostatic term of ours, searched their sites and surroundings, from the undoped film's r²SCAN+rVV10 structure. The dopants stay in the named layers of cations, or for an anion beside them, and anything that only balances their charge may lie about a layer further. The middle is only 2 layers under a face's, so it isn't the bulk. It is both central layers, which dopants may share, so the sign of the vacuum's step there can depend on which the search took. r²SCAN+rVV10 relaxed the lowest few, with every atom free and steps from PET-MAD, and the other functionals' values are single points on the lowest that keeps the phase, or failing that the lowest. For the solution energy the undoped film takes up 1 cation of monoclinic TaON and gives off 1 cation of monoclinic HfO2. By our own mark, a doped film keeps its phase if the bonds of the half of its cations that lie furthest from the dopants are, as vectors, within 0.16 Å of the undoped film's on average.", "known_errors": ["r²SCAN+rVV10's segregation energies, against 4 estimated from annealed surfaces (Y in ZrO2 and Al2O3, Ca in MgO and Mg in Al2O3): 143% off on average (our mark is 50%), and 3 are too large in size; 4 of 4 have the right sign. This missed our marks. Their trends across dopants, and the solution energies, are unchecked.", "The crystals' ionisation energies in HSE06, one-shot or self-consistent, against 9 from photoemission on oxides and GaN: 7% off on average (our mark is 10%), and 3 are too large in size; the changes between them are 71% off (mark 50%), and 24 of 27 go the right way. This missed our marks.", "A search with twice the effort, from another seed, found a lower form, by over 0.05 eV a cell, in 3 of 35 of the dopants' depths that keep their phase. The largest gain was 1.05 eV a cell, or 70% of their mean solution energy.", "In PBEsol, Quantum ESPRESSO's energies for each area differ from VASP's by 1.1% on average, in 82 of our bare films.", "On average over the 348 of our bare HfO2 films that had both, one-shot HSE06 differs from self-consistent HSE06 by 0.3% in the energy for each area, +0.05 eV (+0.6%) in the ionisation energy and +0.13 eV (+2.5%) in the gap.", "Another code, our DFT code, with its own PAW files, puts the polar, antipolar and tetragonal crystals' r²SCAN+rVV10 energies over the monoclinic's within 2.1 meV per cation of VASP's, and within 3.5%.", "A dopant's own empty level may be further off. One-shot gaps are wider than self-consistent ones by 10% in TiO2, 32% in CeO2, and within 5% of them in our other compounds that had both.", "A doped film often has several nearly tied forms, and which is lowest can change the vacuum's step by 1 eV, or as much as its whole size."], "thickness_at_the_crystal's_density_nm": 1.88, "segregation_energy_eV_per_Ta": {"about": "The film's energy with the dopants there, over that with them in its middle.", "in the top layer": {"r²SCAN+rVV10": -0.433, "r²SCAN": -0.446, "PBEsol": -0.427, "LDA": -0.438, "one-shot HSE06": -0.457, "methods_agree_on_the_sign": "yes"}, "in the second layer": {"r²SCAN+rVV10": -0.215, "r²SCAN": -0.219, "PBEsol": -0.214, "LDA": -0.231, "one-shot HSE06": -0.238, "methods_agree_on_the_sign": "yes"}}, "about_the_edges": "Against the vacuum beside each face. The film's own edges are its last filled and first empty levels, wherever in the film they lie.", "the_undoped_film's_own_edges_eV": {"r²SCAN+rVV10": {"top": {"ionisation_energy": 6.85, "electron_affinity": 2.66}, "bottom": {"ionisation_energy": 6.85, "electron_affinity": 2.66}, "gap": 4.19}, "one-shot HSE06": {"top": {"ionisation_energy": 7.6, "electron_affinity": 2.2}, "bottom": {"ionisation_energy": 7.6, "electron_affinity": 2.19}, "gap": 5.4}}, "about_the_sites": "Coordinations are Hoppe's effective ones, with their weighted bond lengths, and charges are Bader's.", "with_the_dopants": {"in the top layer": {"search": "PET-MAD relaxed 572 starts, of which 0 left the phase, and r²SCAN+rVV10 relaxed 3. The others ended +0.22 and +0.29 eV from this one.", "r²SCAN+rVV10_change_in_the_bonds_far_from_them_A": 0.01, "that_change_in_each_layer_from_the_top_A": [0.09, 0.05, 0.02, 0.01, 0.0, 0.0], "solution_energy_eV_per_Ta": {"r²SCAN+rVV10": 0.088, "r²SCAN": 0.051, "PBEsol": 0.078, "LDA": 0.109, "one-shot HSE06": 0.065, "methods_agree_on_the_sign": "yes"}, "change_from_the_undoped_film_in_the_top's_vacuum_over_the_bottom's_eV": {"r²SCAN+rVV10": -0.28, "r²SCAN": -0.28, "PBEsol": -0.25, "LDA": -0.25}, "the_film's_own_edges_eV": {"r²SCAN+rVV10": {"top": {"ionisation_energy": 6.57, "electron_affinity": 2.61}, "bottom": {"ionisation_energy": 6.85, "electron_affinity": 2.89}, "gap": 3.95}, "one-shot HSE06": {"top": {"ionisation_energy": 7.32, "electron_affinity": 2.14}, "bottom": {"ionisation_energy": 7.6, "electron_affinity": 2.42}, "gap": 5.18}}, "r²SCAN+rVV10_sites": [{"what": "Ta", "depth_under_the_top_layer_A": 0.31, "coordination": 5.6, "bond_A": 2.014, "bader_charge_e": 2.8}, {"what": "N", "depth_under_the_top_layer_A": 2.18, "distances_to_those_before_A": [1.9], "as": "1 N on 4 cations at 2.13 Å, -1.59 e"}]}, "in the second layer": {"search": "PET-MAD relaxed 617 starts, of which 0 left the phase, and r²SCAN+rVV10 relaxed 3. The others ended +0.09 and +0.12 eV from this one.", "r²SCAN+rVV10_change_in_the_bonds_far_from_them_A": 0.01, "that_change_in_each_layer_from_the_top_A": [0.07, 0.09, 0.04, 0.02, 0.01, 0.01], "solution_energy_eV_per_Ta": {"r²SCAN+rVV10": 0.306, "r²SCAN": 0.278, "PBEsol": 0.292, "LDA": 0.316, "one-shot HSE06": 0.285, "methods_agree_on_the_sign": "yes"}, "change_from_the_undoped_film_in_the_top's_vacuum_over_the_bottom's_eV": {"r²SCAN+rVV10": 0.14, "r²SCAN": 0.14, "PBEsol": 0.13, "LDA": 0.13}, "the_film's_own_edges_eV": {"r²SCAN+rVV10": {"top": {"ionisation_energy": 6.88, "electron_affinity": 2.97}, "bottom": {"ionisation_energy": 6.74, "electron_affinity": 2.83}, "gap": 3.91}, "one-shot HSE06": {"top": {"ionisation_energy": 7.63, "electron_affinity": 2.47}, "bottom": {"ionisation_energy": 7.49, "electron_affinity": 2.33}, "gap": 5.16}}, "r²SCAN+rVV10_sites": [{"what": "Ta", "depth_under_the_top_layer_A": 3.02, "coordination": 6.8, "bond_A": 2.064, "bader_charge_e": 2.92}, {"what": "N", "depth_under_the_top_layer_A": 2.32, "distances_to_those_before_A": [2.03], "as": "1 N on 4 cations at 2.12 Å, -1.63 e"}]}, "in the middle": {"search": "PET-MAD relaxed 573 starts, of which 0 left the phase, and r²SCAN+rVV10 relaxed 3. Of PET-MAD's starts, 1 came from the forms that like dopants or hosts take. The others ended +0.06 and +0.07 eV from this one.", "r²SCAN+rVV10_change_in_the_bonds_far_from_them_A": 0.01, "that_change_in_each_layer_from_the_top_A": [0.01, 0.03, 0.07, 0.04, 0.01, 0.01], "solution_energy_eV_per_Ta": {"r²SCAN+rVV10": 0.522, "r²SCAN": 0.497, "PBEsol": 0.506, "LDA": 0.547, "one-shot HSE06": 0.523, "methods_agree_on_the_sign": "yes"}, "change_from_the_undoped_film_in_the_top's_vacuum_over_the_bottom's_eV": {"r²SCAN+rVV10": 0.15, "r²SCAN": 0.15, "PBEsol": 0.13, "LDA": 0.13}, "the_film's_own_edges_eV": {"r²SCAN+rVV10": {"top": {"ionisation_energy": 6.85, "electron_affinity": 3.05}, "bottom": {"ionisation_energy": 6.69, "electron_affinity": 2.89}, "gap": 3.8}, "one-shot HSE06": {"top": {"ionisation_energy": 7.6, "electron_affinity": 2.57}, "bottom": {"ionisation_energy": 7.45, "electron_affinity": 2.41}, "gap": 5.03}}, "r²SCAN+rVV10_sites": [{"what": "Ta", "depth_under_the_top_layer_A": 6.57, "coordination": 6.2, "bond_A": 2.051, "bader_charge_e": 2.88}, {"what": "N", "depth_under_the_top_layer_A": 5.46, "distances_to_those_before_A": [1.98], "as": "1 N on 4 cations at 2.15 Å, -1.64 e"}]}}, "r²SCAN+rVV10_structure_with_the_dopants_in_the_top_layer": {"cell_A": [[6.693, 0.0, 0.0], [3.221, 6.509, 0.0], [0.0, 0.0, 32.2]], "fractional_positions": {"O": "0.4824 0.8368 0.7826; 0.8620 0.9804 0.7684; 0.3850 0.4875 0.7616; 0.1004 0.1594 0.7527; 0.8345 0.5144 0.7470; 0.4972 0.1598 0.7241; 0.0501 0.6877 0.7170; 0.4134 0.8107 0.7055; 0.7896 0.2322 0.6860; 0.7084 0.8680 0.6676; 0.3964 0.5158 0.6515; 0.1162 0.8954 0.6411; 0.7991 0.5397 0.6254; 0.3587 0.0640 0.6185; 0.7178 0.1839 0.6080; 0.0961 0.5952 0.5868; 0.4547 0.7155 0.5753; 0.0145 0.2396 0.5689; 0.6963 0.8870 0.5549; 0.4194 0.2628 0.5418; 0.1019 0.9099 0.5281; 0.6614 0.4339 0.5217; 0.0181 0.5574 0.5100; 0.4027 0.9587 0.4892; 0.7590 0.0827 0.4777; 0.3181 0.6078 0.4713; 0.0004 0.2548 0.4578; 0.7238 0.6295 0.4440; 0.4063 0.2772 0.4308; 0.9653 0.8013 0.4240; 0.3220 0.9264 0.4124; 0.7035 0.3294 0.3917; 0.0656 0.4487 0.3804; 0.6214 0.9773 0.3736; 0.3068 0.6212 0.3606; 0.0278 0.9997 0.3467; 0.7143 0.6460 0.3331; 0.2687 0.1720 0.3260; 0.6272 0.2842 0.3142; 0.0175 0.6939 0.2948; 0.3692 0.8243 0.2841; 0.9234 0.3503 0.2776; 0.6000 0.9940 0.2541; 0.3324 0.3566 0.2454; 0.0323 0.0228 0.2346; 0.5660 0.5364 0.2310; 0.9447 0.6671 0.2174", "Hf": "0.2264 0.8292 0.7543; 0.7361 0.2754 0.7460; 0.6880 0.8342 0.7379; 0.5143 0.2011 0.6569; 0.0367 0.6544 0.6492; 0.4724 0.7554 0.6430; 0.9984 0.2041 0.6349; 0.8168 0.5761 0.5592; 0.3420 0.0229 0.5508; 0.7745 0.1262 0.5458; 0.2989 0.5743 0.5378; 0.1212 0.9432 0.4614; 0.6456 0.3906 0.4538; 0.0784 0.4940 0.4484; 0.6032 0.9409 0.4400; 0.4244 0.3112 0.3647; 0.9498 0.7600 0.3562; 0.3869 0.8571 0.3500; 0.9049 0.3136 0.3428; 0.2471 0.1289 0.2623; 0.7373 0.6784 0.2618; 0.6865 0.2378 0.2534; 0.2004 0.6810 0.2450", "Ta": "0.1717 0.3817 0.7332", "N": "0.1542 0.3425 0.6751"}}, "run_times": ["a crystal's r²SCAN+rVV10 relaxation in VASP, with steps from PET-MAD (12 atoms): 473 s on 16 vCPUs (AMD EPYC).", "a search of the faces with the learned potential PET-MAD, 2 runs (72 atoms): 205 to 261 s each on 16 vCPUs (AMD EPYC).", "a film's r²SCAN+rVV10 relaxation in VASP, with steps from PET-MAD, 10 runs (72 atoms): 1,038 to 2,150 s each on 16 vCPUs (AMD EPYC, Intel Xeon).", "a search of the dopants' sites with the learned potential PET-MAD, 12 runs (72 atoms): 188 to 321 s each on 32 vCPUs (AMD EPYC, Intel Xeon).", "a film's single points in VASP, in r²SCAN+rVV10, r²SCAN, PBEsol and the LDA, with Bader's charges by critic2, 4 runs (72 atoms): 1,076 to 1,455 s each on 16 vCPUs (AMD EPYC, Intel Xeon).", "a film's one-shot HSE06 single point in VASP, after one in r²SCAN+rVV10, 4 runs (72 atoms): 829 to 1,471 s each on 32 vCPUs (AMD EPYC, Intel Xeon).", "a crystal's single points in VASP, in r²SCAN+rVV10, r²SCAN, PBEsol and the LDA, with Bader's charges by critic2, 2 runs (12 atoms): 213 to 302 s each on 8 vCPUs (AMD EPYC).", "a crystal's one-shot HSE06 single point in VASP, after one in r²SCAN+rVV10, 3 runs (12 atoms): 135 to 283 s each on 8 vCPUs (AMD EPYC).", "a crystal's r²SCAN+rVV10 relaxation in VASP, with steps from PET-MAD (12 atoms): 499 s on 8 vCPUs (AMD EPYC).", "a crystal's single points in VASP, in r²SCAN+rVV10, r²SCAN, PBEsol and the LDA, with Bader's charges by critic2 (12 atoms): 176 s on 16 vCPUs (AMD EPYC).", "a search of the dopants' sites with the learned potential PET-MAD (72 atoms): 29 s on 8 vCPUs (AMD EPYC)."]}